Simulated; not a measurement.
{"formula": "Ag2SnCl6", "space_group": "R-3", "property": "lattice thermal conductivity", "of": {"temperature_K": 300}, "method": {"name": "the phonons' Boltzmann equation with three-phonon, four-phonon and isotope scattering, and wave-like tunnelling between branches, on forces from r²SCAN+rVV10", "program": "The DFT code, phono3py 4.13 and FourPhonon 1.3, with our own scripts for the force constants", "known_error": "In our tests near 300 K, some in PBEsol, crystals that were too anharmonic for this method or had imaginary modes came out at 0.3 to 4 times the measured value."}, "notes": ["The crystal is taken as perfectly ordered, and any mixing of its elements on one kind of site, as in a solid solution, would usually lower the conductivity, and greatly if their masses differ widely.", "Wavevectors q are in the reciprocal axes of the conventional cell.", "The values leave out spin–orbit coupling.", "The remaining notes are on the crystal's structure and ground state.", "r²SCAN+rVV10 puts Cu's and Ag's filled d levels too high, so such a compound's gap is typically 1 to 2 eV too narrow, and can close."], "caution": "Some of these results are doubtful; see the notes after them.", "structure": {"cell": {"a": 6.639, "c": 16.942}, "sites": [["Ag", "6c", 0, 0, 0.3036], ["Sn", "3a", 0, 0, 0], ["Cl", "18f", 0.0326, 0.3176, 0.0835]], "relaxed_in": "r²SCAN+rVV10", "starting_structure": "a calculated one, made by putting other elements into a structure from the Materials Project or the Crystallography Open Database and relaxing it with the learned potential PET-OMat"}, "values": {"conductivity_W_per_m_K": null}, "ground_state": {"method": "r²SCAN+rVV10", "program": "dft", "energy_above_hull_meV_per_atom": 0, "magnetic_order": "none"}, "notes_on_the_results": {"notes": ["The conductivity isn't settled, since at 300 K the calculated widths of its phonons are on average 13.2% of their frequencies, and we trust this perturbation theory only up to 8%. The fitted force constants give no imaginary phonon.", "Much of the heat would pass by tunnelling between modes, which this method overestimates in a crystal of weakly bound layers, chains or molecules. The solution itself came to 0.41 W/(m K), as a mean over directions. That and the figures below may be far off, and count as no values. In our tests, crystals that were too anharmonic mostly came out at 0.4 to 0.9 times their measured conductivities, but CuI at 4 times. The force constants were fitted to the forces in 158 randomly displaced supercells, with Born charges found by perturbation theory with r²SCAN.", "By direction, the solution came to 0.47 W/(m K) in the plane of a and b, and 0.29 along c. The lowest isn't settled, since much of it is tunnelling between modes, which this method overestimates across weakly bound layers or chains.", "The heat capacity is 1.64 MJ/(m³ K). In displacements as large as classical thermal motion's, the cubic forces are 21% of the harmonic ones. The strongest bonds set that figure, which says little of a loosely held atom. Over all the modes, most of which carry little heat, the phonons' widths are on average 13.2% of their frequencies. Four-phonon collisions make 34% of the scattering of those that carry the heat.", "Half of the heat is carried by phonons below 18 cm⁻¹, and nine tenths below 99, in a spectrum that reaches 318 and whose widest gap runs from 254 to 290. Half is carried by free paths of over 7.0 nm, in modes that hold 0.49% of the heat capacity. Half is carried by phonons that are faster than 1.3 km/s, and half by those that live longer than 5.9 ps. These medians follow whichever modes still carry the heat, so more scattering can raise them.", "By frequency, in steps of 20 cm⁻¹ from zero, the shares of the heat are 54, 21, 12, 1, 2, 1, 2, 1 and 1%, with 5% above 180. By branch, counted from the lowest at each wavevector, the first 6 carry 30, 24, 17, 11, 4 and 1%, and the other 21 together 13%.", "These are the 8 modes with the largest shares of the heat on this mesh of 1,089 wavevectors, each with its number of equivalent wavevectors, its frequency, speed and lifetime, and their joint share: branch 1 at q = (1/11, 0, 0), ×6, 7 cm⁻¹, 1.3 km/s, 75 ps, 8.8%; branch 2 at q = (1/11, 0, 0), ×6, 9 cm⁻¹, 1.7 km/s, 28 ps, 5.5%; branch 1 at q = (0, 1/11, 1/3), ×6, 12 cm⁻¹, 1.6 km/s, 20 ps, 4.1%; branch 2 at q = (1/11, 0, 1/3), ×6, 14 cm⁻¹, 1.6 km/s, 21 ps, 3.8%; branch 1 at q = (1/11, 0, 1/3), ×6, 12 cm⁻¹, 1.6 km/s, 19 ps, 3.6%; branch 3 at q = (0, 0, 1/3), ×2, 16 cm⁻¹, 2.1 km/s, 19 ps, 3.0%; branch 2 at q = (0, 1/11, 1/3), ×6, 14 cm⁻¹, 1.5 km/s, 14 ps, 2.6%; branch 2 at q = (1/11, 1/11, 0), ×6, 15 cm⁻¹, 1.6 km/s, 13 ps, 2.0%. The modes nearest Γ also stand for the longer waves that the mesh misses, so their shares, and those of the lowest frequencies, depend on the mesh. The four-phonon rates are sampled at random, so the lifetime and share of a mode that is scattered mostly that way can be far off.", "It would be 37% higher without four-phonon scattering, the same with one isotope of each element, and the same by relaxation times, which treat every collision as resisting the flow. Tunnelling between modes gives 43% of it, or 0.18 W/(m K), which is left out of the shares of the heat above. Our own correction for the longest sound waves, which phono3py's mesh samples poorly, gives 9% of the conductivity. In grains of 100 nm, whose walls scatter every phonon, it is 0.37 W/(m K), or 90% as much. That includes 0.18 W/(m K) of tunnelling, which was calculated again with the walls' scattering added to the modes' widths. Of the heat in those grains, tunnelling aside, half is carried below 24 cm⁻¹ and nine tenths below 130, and the lowest three branches carry 66%. Tunnelling isn't calculated again for the mean values without four-phonon scattering and with one isotope of each element, but is held at 0.18 W/(m K).", "By the fitted force constants, the lowest optical mode at Γ is 25 cm⁻¹, moving the atoms mostly along c, with 95% of its kinetic energy on Ag; and the lowest mode of the waves that double the cell, at q = (0, 0, 3/2), is 24 cm⁻¹, moving the atoms mostly along c, with 93% of its kinetic energy on Ag. Under 40 cm⁻¹ the fit can be off by tens of cm⁻¹, and can hide a weak instability. A mode can be low because its atoms are heavy, so these shares needn't show which atom is held most loosely.", "At 300 K its phonons are strongly damped. Heat then also shifts their frequencies, which is left out, and can change the value by a third or more.", "A separate calculation of its harmonic spectrum, by frozen waves, found no imaginary mode at its own wavevectors.", "The remaining notes are on the crystal's structure and ground state.", "The crystal's relaxation moved far from the starting structure."]}, "run_times": {"this_property": ["Drawing of randomly displaced supercells: 1 s on 4 vCPUs (Intel Xeon).", "r²SCAN+rVV10 single point, 78 runs: from 10 s (27 atoms, 4 k-points) to 31 s (27 atoms, 2×2×2 k-mesh) on 4 vCPUs (Intel Xeon), summing to 26 min.", "r²SCAN+rVV10 single point, 84 runs: from 4 s (45 atoms, 4 k-points) to 38 s (45 atoms, 12 k-points) on 16 vCPUs, summing to 13 min.", "r²SCAN DFPT permittivity and Born charges with their ground state (9 atoms, 4×4×4 k-mesh, further k-points of its own for the field's response): 19 s on 4 vCPUs (Intel Xeon Platinum 8488C).", "phono3py and FourPhonon, phonon Boltzmann transport with three-phonon scattering and randomly sampled four-phonon processes, after a fit of force constants to given forces (9 atoms, 1,089 three-phonon q-points): 2.7 min on 16 vCPUs (Intel Xeon).", "Together these used 6.0 vCPU-hours."]}}